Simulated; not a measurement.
{"reaction": "ZnMe(NSi2H6) → ZnMe + NSi2H6", "what": "Loss of NSi2H6 from (disilylamido)(methyl)zinc as a radical, in the gas", "ligands": {"Me": "methyl", "NSi2H6": "disilylamido"}, "about": "Each species is calculated as one uncharged molecule in vacuum, in its lowest form found, whatever its form in a real solid, liquid or vapour. Molecules are chosen to fill series, and some have never been made.", "series": ["Loss of X from ZnMeX as a radical, in the gas"], "method": {"program": "The DFT code, in Gaussian basis sets, with all electrons and scalar relativity (X2C).", "structures": "Shapes, conformers and spins were searched with the learned potential OrbMol-v2. The lowest few of each spin were then relaxed in PBE0-D3(BJ), which also gave the harmonic vibrations. That used x2c-TZVPPall on C and H, and the energies' basis on other atoms.", "energies": "Single points on those structures, each with a search for lower electronic states, in x2c-TZVPPall (quadruple zeta from K on) with added diffuse functions, and with no counterpoise correction. Open shells are unrestricted, and so is a singlet where that lowers it. Each species has the spin that is lowest in ωB97M-V, which is the main method. ωB97M(2) is a double hybrid.", "CCSD(T)": "On restricted Hartree–Fock orbitals, in x2c-TZVPPall, plus MP2's change on going to x2c-QZVPPall with added diffuse functions. Hf to Hg instead have cc-pwCVTZ-PP and cc-pwCVQZ-PP, with core potentials. The valence is correlated, with any shells just under it, and the rest is frozen. It isn't extrapolated to a complete basis.", "thermal_terms": "An ideal gas at 1 bar, of rigid rotors with PBE0-D3(BJ)'s unscaled harmonic vibrations. The entropy of modes under about 100 cm⁻¹ is damped by Grimme's formula. Only one conformer counts, so entropies and free energies of floppy molecules are rough. All the methods share these terms, and the spin–orbit shift.", "charges_and_bond_orders": "Intrinsic charges and spin populations come from the DFT code's own form of intrinsic atomic orbitals, and bond orders are Wiberg–Mayer indices in similar orbitals.", "spin_orbit_coupling": "Only degenerate radicals' first-order lowering is counted, from their PBE0 orbitals, or for a free atom from the DFT code's built-in PBE atom."}, "check_against_measurements": "This reaction counts as unchecked, as the check had too few cases like it. On 36 measured main-group bond enthalpies (nearly all to H, halogens or alkyls, and none of them to Ga or In), ωB97M-V is off by a mean of 10 kJ/mol (3.1%), and passes the marks that were set beforehand.", "check_of_the_search": "Of 139 random reactions that were searched again, with 2.5 times the effort and other random starts, 0 of 263 species and 2 of 32 saddles came out over 4 kJ/mol lower. The largest fall in a barrier was 41 kJ/mol (13%). The reaction enthalpies moved by a mean of 0.1 kJ/mol (0.04%). That leaves out 1 whose repeat hadn't ended.", "products_less_reactants": {"enthalpy_at_298_K_kJ_per_mol": {"ωB97M-V": 396.2, "PBE0-D3(BJ)": 381.5, "r²SCAN-D4": 375.7, "ωB97M(2)": 409.4, "CCSD(T)": 418.8}, "agreement": "The 5 values agree on its sign. They span 43 kJ/mol, or 11% of ωB97M-V's.", "its_parts_kJ_per_mol": {"ωB97M-V electronic energy": 407.3, "spin–orbit shift": 0.0, "PBE0-D3(BJ) zero-point energy": -12.2, "heating to 298 K": 1.1}, "PBE0-D3(BJ)_entropy_at_298_K_J_per_mol_K": 165, "ωB97M-V_Gibbs_energy_at_1_bar_kJ_per_mol": {"298 K": 347, "500 K": 312, "700 K": 277}, "D3(BJ)_dispersion's_part_of_PBE0's_value_kJ_per_mol": 9.6}, "the_broken_bond_in_PBE0-D3(BJ)": {"ligand": "NSi2H6", "distances_Å": {"Zn–N": 1.832}, "bond_order": 0.37, "relaxed_force_constant_N_per_m": 295, "ligand's_intrinsic_charge_e": -0.75, "ligand's_Bader_charge_e": -0.61, "electronic_energy_to_part_the_unrelaxed_fragments_kJ_per_mol": 404, "their_relaxation_afterwards_kJ_per_mol": {"the rest": -5, "the ligand": -8}}, "ceilings_on_the_rate": {"method": "A rough ceiling, as no path was searched: the equilibrium constant, times the rate at which the two products would rejoin if every collision of hard spheres 5 Å across did so, and at most kT/h. A barrier to rejoining, a change of spin or the need to line up makes the real rate lower, perhaps by powers of ten. It's the forward rate alone, in the high-pressure limit, so a small molecule at a reactor's pressure can be far slower, and a surface far faster. The rates aren't checked against measurements, and an error of 10 kJ/mol changes one 8-fold at 300 °C. The methods share their entropies, whose error can be tenfold too, and isn't in the spread.", "200 °C": {"log10_of_the_rate_per_s": {"ωB97M-V": -25.2, "PBE0-D3(BJ)": -23.6, "r²SCAN-D4": -22.9, "ωB97M(2)": -26.6, "CCSD(T)": -27.7}, "spread_across_methods_in_powers_of_ten": 4.8, "in_ωB97M-V": {"set_by": "the products' parting", "ΔH_kJ_per_mol": 395, "log10_of_the_prefactor_of_exp(−ΔH/RT)_per_s": 18.4}}, "300 °C": {"log10_of_the_rate_per_s": {"ωB97M-V": -17.5, "PBE0-D3(BJ)": -16.2, "r²SCAN-D4": -15.7, "ωB97M(2)": -18.7, "CCSD(T)": -19.6}, "spread_across_methods_in_powers_of_ten": 3.9, "in_ωB97M-V": {"set_by": "the products' parting", "ΔH_kJ_per_mol": 394, "log10_of_the_prefactor_of_exp(−ΔH/RT)_per_s": 18.4}}, "400 °C": {"log10_of_the_rate_per_s": {"ωB97M-V": -12.2, "PBE0-D3(BJ)": -11.0, "r²SCAN-D4": -10.6, "ωB97M(2)": -13.2, "CCSD(T)": -13.9}, "spread_across_methods_in_powers_of_ten": 3.3, "in_ωB97M-V": {"set_by": "the products' parting", "ΔH_kJ_per_mol": 393, "log10_of_the_prefactor_of_exp(−ΔH/RT)_per_s": 18.3}}}, "species": [{"species": "ZnMe(NSi2H6)", "name": "(disilylamido)(methyl)zinc", "formula": "CH9NSi2Zn", "spin": "singlet", "starts_relaxed": {"by the learned potential": 24, "by DFT, until clearly higher": 1}, "in_PBE0-D3(BJ)": {"bonds_to_the_centre": [{"ligand": "Me", "count": 1, "distances_Å": {"Zn–C": 1.907}, "bond_order": 0.67, "relaxed_force_constant_N_per_m": 244, "ligand's_intrinsic_charge_e": -0.51}, {"ligand": "NSi2H6", "count": 1, "distances_Å": {"Zn–N": 1.832}, "bond_order": 0.37, "relaxed_force_constant_N_per_m": 295, "ligand's_intrinsic_charge_e": -0.75}], "angles_degrees": {"C–Zn–N": [180]}, "centre's_charge_e": {"intrinsic": 1.26, "Bader": 0.94}, "dipole_moment_D": 1.73, "highest_filled_level_eV": -7.31, "orbital_gap_eV": 6.55, "zero_point_energy_kJ_per_mol": 240.5, "entropy_at_298_K_J_per_mol_K": 415, "strongest_harmonic_infrared_bands_[cm⁻¹,km/mol]": [[916, 282], [951, 623], [996, 210], [2180, 251], [2187, 352]], "atoms_Å": "Zn 0.000 0.000 0.000; C 1.304 1.131 0.811; H 0.828 1.847 1.483; H 1.852 1.689 0.049; H 2.020 0.543 1.386; Si -1.383 -1.080 -2.492; N -1.253 -1.087 -0.779; Si -2.227 -2.061 0.249; H -1.112 -2.419 -3.087; H -2.733 -0.655 -2.957; H -0.382 -0.120 -3.041; H -2.058 -3.516 -0.022; H -1.829 -1.805 1.664; H -3.678 -1.752 0.116"}}, {"species": "ZnMe", "name": "methylzinc", "formula": "CH3Zn", "spin": "doublet", "⟨S²⟩_in_ωB97M-V": 0.756, "starts_relaxed": {"by the learned potential": 16, "by DFT, until clearly higher": 3}, "in_PBE0-D3(BJ)": {"bonds_to_the_centre": [{"ligand": "Me", "count": 1, "distances_Å": {"Zn–C": 2.005}, "bond_order": 0.64, "relaxed_force_constant_N_per_m": 138, "ligand's_intrinsic_charge_e": -0.57}], "centre's_charge_e": {"intrinsic": 0.57, "Bader": 0.32}, "centre's_intrinsic_spin_population": 0.57, "dipole_moment_D": 0.25, "highest_filled_level_eV": -5.12, "orbital_gap_eV": 2.98, "zero_point_energy_kJ_per_mol": 89.6, "entropy_at_298_K_J_per_mol_K": 254, "strongest_harmonic_infrared_bands_[cm⁻¹,km/mol]": [[452, 9], [1099, 5], [1432, 8], [3048, 14], [3156, 14]], "atoms_Å": "Zn 0.000 0.000 0.000; C -0.576 1.167 -1.526; H -1.552 1.592 -1.293; H -0.636 0.559 -2.429; H 0.159 1.962 -1.656"}}, {"species": "NSi2H6", "name": "disilylaminyl radical", "formula": "H6NSi2", "smiles": "[SiH3][N][SiH3]", "spin": "doublet", "⟨S²⟩_in_ωB97M-V": 0.754}], "run_times": ["search over shapes, conformers and spins, with the learned potential OrbMol-v2, 3 runs (5 to 14 atoms): 14 to 55 s each on 4 vCPUs (AMD EPYC).", "PBE0-D3(BJ) relaxations and vibrations, in the DFT code (14 atoms): 137 s on 8 vCPUs (AMD EPYC).", "single points in four functionals, with PBE0's charges and bond orders, in the DFT code (14 atoms): 71 s on 8 vCPUs (AMD EPYC).", "PBE0-D3(BJ) relaxations and vibrations, in the DFT code, 2 runs (5 to 9 atoms): 34 to 45 s each on 4 vCPUs (AMD EPYC).", "single points in four functionals, with PBE0's charges and bond orders, in the DFT code, 2 runs (5 to 9 atoms): 32 to 33 s each on 4 vCPUs (AMD EPYC).", "CCSD(T) in a triple-zeta basis, and MP2 in a quadruple-zeta one, in the DFT code (14 atoms): 108 s on 16 vCPUs (AMD EPYC).", "CCSD(T) in a triple-zeta basis, and MP2 in a quadruple-zeta one, in the DFT code (5 atoms): 20 s on 4 vCPUs (AMD EPYC).", "CCSD(T) in a triple-zeta basis, and MP2 in a quadruple-zeta one, in the DFT code (9 atoms): 49 s on 8 vCPUs (AMD EPYC).", "PBE0-D3(BJ) single points of the two unrelaxed fragments, in the DFT code (9 atoms): 11 s on 4 vCPUs (AMD EPYC)."]}